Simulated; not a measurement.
{"formula": "Li5La5Si4N12", "space_group": "P-4b2", "property": "point defect", "of": {"defect": "N vacancy", "site": ["N", "8i", 0.0301, 0.3325, 0.8051]}, "method": {"name": "DD-RSH-CAM supercell at one k-point, with the atoms held where r²SCAN left them after a search in PBEsol, and corrected for its size", "program": "VASP 6.6.1, with our DFT code for the band gap and the permittivities, and pydefect 0.10.1 for the correction", "known_error": "Seven anion vacancies' levels were 0.2 eV from measured ones on average."}, "notes": ["The remaining notes are on the crystal's structure and ground state.", "The gap in r²SCAN is typically 20 to 30% too narrow, by our tests."], "caution": "Some of these results are doubtful; see the notes after them.", "structure": {"cell": {"a": 11.043, "c": 5.586}, "sites": [["Li", "2c", 0, 0.5, 0], ["Li", "8i", 0.1153, 0.293, 0.1443], ["La", "2d", 0, 0.5, 0.5], ["La", "8i", 0.1178, 0.8773, 0.2672], ["Si", "8i", 0.1105, 0.7323, 0.7628], ["N", "4g", 0.2128, 0.7128, 0], ["N", "4h", 0.1722, 0.6722, 0.5], ["N", "8i", 0.0301, 0.3325, 0.8051], ["N", "8i", 0.1062, 0.8909, 0.734]], "relaxed_in": "r²SCAN", "starting_structure": "a calculated one from the Materials Project"}, "values": {"stable_charges": null, "transition_levels": null}, "ground_state": {"method": "r²SCAN", "program": "our DFT code", "energy_above_hull_meV_per_atom": 0, "magnetic_order": "none"}, "notes_on_the_results": {"notes": ["Charges from +3 to −1 were calculated, in a supercell of 104 atoms whose images lie 11.2 Å apart. There, at one mean-value k-point, away from Γ, VASP relaxed 14 defect structures with PBEsol, and then, with r²SCAN, the best at each charge that the defect held. A relaxation stops, often at its first step in the second functional, once it is predicted to gain under 4 meV more in the first or 8 meV in the second, and that gain is counted. One that runs out of steps may have up to 50 meV left. The size correction (after Kumagai and Oba) uses a static permittivity of 17.3 to 18.5 by axis. Of three sites it is on the one that is lowest at a charge of +3, by 0.20 and 0.52 eV in PBEsol. Its other charges were started only there, and on another site its levels may differ. Of the four sites that N has, only three were calculated.", "VASP then ran DD-RSH-CAM on five of the defect's structures and on the perfect cell, with the atoms held. Those are the states that were stable in r²SCAN or might become so, and the hybrid hasn't tested any other charge. The valence-band top is the perfect cell's highest level, moved by r²SCAN's step from its k-point to the true top, and the gap of 4.0 eV is DD-RSH-CAM's by our DFT code. DD-RSH-CAM's share of exact exchange falls from 100% at short range to 18% at long range, which is the inverse of the crystal's electronic permittivity, and is half way between at 0.4 Å.", "Its levels in DD-RSH-CAM aren't settled, since at a charge of −1 a carrier has a wide orbital, which in so small a cell gains up to 0.3 eV too much by exchange with itself.", "Counting from the valence-band top, the study from r²SCAN's energies, in HSE06's gap of 3.5 eV, has (+3/+2) at 0.97 eV; (+2/+1) at 1.35 eV; (+1/0) at 3.02 eV. That puts (+3/+2) 2.57 eV, (+2/+1) 2.19 eV and (+1/0) 0.52 eV below HSE06's conduction-band bottom.", "These further numbers aren't settled. By DD-RSH-CAM's own states, at +3, +2, +1, 0 and −1, (+3/+2) lies 1.27 eV above the valence-band top, (+2/+1) lies 1.61 eV above the valence-band top, (+1/0) lies 0.66 eV below the conduction-band bottom and (0/−1) lies 0.40 eV below the conduction-band bottom. The energy of so spread an electron depends on the cell. At its one k-point, the perfect crystal's lowest empty level lies 0.15 eV above the conduction-band bottom, and the electron gains up to 0.29 eV by exchange with itself."]}, "run_times": {"this_property": ["Our DFT code, r²SCAN DFPT permittivity and Born charges with their ground state (52 atoms, 24 k-points, further k-points of its own for the field's response): 54 s on 16 vCPUs (Intel Xeon).", "Our DFT code, RPA@r²SCAN dielectric matrix at one q-point with its ground state (52 atoms, 2 k-points, 2,841 empty bands, 100 eV screening cutoff): 7.3 min on 16 vCPUs (Intel Xeon).", "Our DFT code, DD-RSH-CAM single point (52 atoms, 12 k-points): 3.2 min on 32 vCPUs (Intel Xeon).", "Our DFT code, DD-RSH-CAM's screened stand-in single point with band energies (52 atoms, 12 k-points, bands at 2 k-points): 6.7 min on 32 vCPUs (Intel Xeon).", "Our DFT code, r²SCAN single point (52 atoms, 12 k-points): 20 s on 4 vCPUs (Intel Xeon).", "Our DFT code, HSE06 single point with band energies (52 atoms, 12 k-points, bands at 2 k-points): 3.7 min on 32 vCPUs (Intel Xeon).", "Our DFT code, r²SCAN single point with band energies (52 atoms, 32 k-points, bands at 4 k-points): 20 s on 16 vCPUs (Intel Xeon).", "Our DFT code, r²SCAN DFPT Γ-point phonons, permittivity and Born charges with their ground state (52 atoms, 24 k-points, further k-points of its own for the field's response): 1.8 min on 16 vCPUs (AMD EPYC).", "pydefect, finite-size charge corrections, 20 runs: 2 to 4 s each on 4 vCPUs, summing to 53 s.", "Its runs, timed or not, include those on the perfect crystal, and the semilocal search for the defect's structures."]}}